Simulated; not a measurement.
{"formula": "NaBS2O8", "space_group": "P2/c", "property": "point defect", "of": {"defect": "Ge on B's site"}, "method": {"name": "r²SCAN supercell at one k-point, searched from several starting structures in PBEsol, corrected for its size, and set against HSE06's band edges", "program": "VASP 6.6.1, with our DFT code for the band edges and the permittivity, and pydefect 0.10.1 for the correction"}, "notes": ["Charges from +1 to −3 were calculated, in a supercell of 96 atoms whose images lie 11.0 Å apart. There, at one mean-value k-point, away from Γ, VASP relaxed 20 defect structures with PBEsol, and then, with r²SCAN, the best at each charge that the defect held. A relaxation stops, often at its first step in the second functional, once it is predicted to gain under 4 meV more in the first or 8 meV in the second, and that gain is counted. One that runs out of steps may have up to 50 meV left. The size correction (after Kumagai and Oba) uses a static permittivity of 3.4 to 5.9 by axis.", "Only the nearest neighbours are listed, so longer bonds may be left out.", "The remaining notes are on the crystal's structure and ground state.", "The gap in r²SCAN is typically 20 to 30% too narrow, by our tests."], "caution": "Some of these results are doubtful; see the notes after them.", "values": {"stable_charges": null, "transition_levels": null, "formation_energy_with_fermi_level_at_valence_band_top_eV": null, "formation_energy_with_fermi_level_in_mid_gap_eV": null}, "structure": {"cell": {"a": 5.513, "b": 7.535, "c": 7.77, "beta": 108.78}, "sites": [["Na", "2e", 0, 0.066, 0.25], ["B", "2f", 0.5, 0.5457, 0.25], ["S", "4g", 0.3685, 0.2746, 0.0051], ["O", "4g", 0.1628, 0.1535, 0.9927], ["O", "4g", 0.3224, 0.4422, 0.1038], ["O", "4g", 0.3257, 0.3406, 0.8111], ["O", "4g", 0.3747, 0.2121, 0.4131]], "relaxed_in": "r²SCAN", "starting_structure": "a calculated one from the Materials Project"}, "ground_state": {"method": "r²SCAN", "program": "our DFT code", "energy_above_hull_meV_per_atom": 0, "magnetic_order": "none"}, "notes_on_the_results": {"notes": ["The band edges are HSE06's, by our DFT code, 8.2 eV apart. Aligned by the mean electrostatic potential, HSE06's valence-band top lies 0.87 eV below r²SCAN's, and its conduction-band bottom 0.36 eV above r²SCAN's, whose gap is 7.01 eV with the supercell's settings. Unless it is said below, a deep level stays put while those edges move, so its depth changes by that edge's shift.", "The defect's levels aren't settled, since at a charge of −3 the whole cell rearranged. Started from the same rearrangement, the perfect supercell gains nothing that matters in PBEsol, so the rearrangement is the defect's own, and reaches too far for this cell.", "The study goes on without counting those runs of the defect, so none of the numbers below is settled. That leaves no calculated state at a charge of −3, though one there may be stable. It may lie far lower, so any formation energy below may be far too high, and any charge beyond those that were calculated is a guess. As the Fermi level rises through the gap, the defect's charge goes from +1 to −1, then −2. (+1/−1) lies 3.20 eV above the valence-band top and 5.04 eV below the conduction-band bottom. It takes more than one electron at once (negative U), and there the charge 0 lies 0.44 eV higher. (−1/−2) lies 7.38 eV above the valence-band top and 0.86 eV below the conduction-band bottom. A missing state could only deepen the donor level.", "At a charge of +1, it has 6 O at 1.81 to 2.07 Å, where B had 4 O at 1.47 Å, and lies 0.4 Å off the site. At a charge of −1, it has 3 O at 1.95 to 1.99 Å, where B had 4 O at 1.47 Å (of which 1 O is now 3.29 Å away), and lies 0.5 Å off the site, and 2 O atoms have moved 2.3 to 2.5 Å off their sites. At a charge of −2, with one unpaired electron and 83% of the atoms' spin on one Ge, it has 2 O at 2.04 Å, where B had 4 O at 1.47 Å (of which 2 O are now 3.00 to 3.06 Å away), and lies 1.3 Å off the site, and 2 O atoms have moved 2.3 to 2.5 Å off their sites.", "Formation energy, not settled: 0.77 eV with the Fermi level in mid-gap (−1.51 eV at the valence-band top and −4.21 eV at the conduction-band bottom), under the conditions of growth that favour the defect most, with chemical potentials, counted from the elements at 0 K, of −2.18 eV for Ge and −4.19 eV for B, in equilibrium with elemental S, solid Na₂S₂O₇ from the Materials Project, solid GeO₂ from the Materials Project and solid Na₂GeS₆O₂₁ from the Materials Project. Where the energy is below zero, the defect would form until it had moved the Fermi level.", "At a charge of +1 the defect can capture an electron from the conduction-band bottom, which frees 4.60 eV. Its luminescence isn't settled, since its levels aren't, so these numbers are only for information. The atoms then rearrange, by 13.4 amu^½ Å in mass-weighted distance, and give 2.79 eV to phonons, so the emission peaks at 1.81 eV. Of that relaxation, 0.41 eV is the correction for the cell's size, mostly for the ions' polarisation beyond it. The motion and its forces are only those within the cell. An atom moves by 1.5 Å or more, so that distance is too long if a like site lies nearer. By the forces that set off that motion, the phonons' mean energy is 66 meV, and so the Huang–Rhys factor is 42. That makes the band 1.01 eV wide at half its height in the cold, and 1.09 eV at 300 K. The two states' parabolas cross 0.29 eV up, which is the classical barrier to capture without light. Any error in HSE06's gap passes into these energies. This capture is at the level (+1/0), 3.64 eV above the valence-band top and 4.60 eV below the conduction-band bottom. That isn't among the levels above, since the state at a charge of 0 misses being stable by 0.44 eV where it comes nearest. In that state, with one unpaired electron and 49% of the atoms' spin on one Ge, it has 4 O at 1.85 to 2.11 Å, where B had 4 O at 1.47 Å (of which 1 O is now 3.14 Å away), and lies 0.4 Å off the site, and 2 O atoms have moved 2.1 to 2.3 Å off their sites.", "At a charge of −3 at least one starting structure didn't settle, or rearranged the whole cell, and is left out.", "These further numbers aren't settled. A state at a charge of −3 isn't counted, since the whole cell rearranged. If it is counted, then by r²SCAN's own states, at +1, 0, −1, −2 and −3, (−1/−3) lies 1.85 eV below the conduction-band bottom."], "on_the_method": {"known_error": "Twenty donors' levels were 0.15 eV from measured ones on average, but the seven deeper than 0.1 eV were 0.4 off and the worst 1.4; formation energies were 0.5 eV off for Schottky and Frenkel pairs, nearly all in halides, and a like calculation of neutral oxygen vacancies was 0.8 eV off."}}, "run_times": {"this_property": ["Our DFT code, r²SCAN single point (24 atoms, 36 k-points): 21 s on 4 vCPUs (Intel Xeon).", "Our DFT code, HSE06 single point (24 atoms, 20 k-points): 26 s on 16 vCPUs (AMD EPYC).", "Our DFT code, r²SCAN single point with band energies (24 atoms, 72 k-points, bands at 4 k-points): 4 s on 16 vCPUs (AMD EPYC).", "Our DFT code, r²SCAN DFPT Γ-point phonons, permittivity and Born charges with their ground state (24 atoms, 36 k-points, further k-points of its own for the field's response): 44 s on 16 vCPUs (AMD EPYC).", "pydefect, finite-size charge corrections, 24 runs: 2 to 4 s each on 4 vCPUs (Intel Xeon), summing to 70 s.", "Its runs, timed or not, include those on the perfect crystal, and any on an element, but not those behind its hull of competing phases."]}}